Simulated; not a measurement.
{"formula": "SrCoAl2", "space_group": "Cmcm", "property": "optical response and colour of a metal", "method": {"name": "r²SCAN", "program": "dft", "known_error": "In our tests on 21 metals, its reflectance near 633 nm missed the measured one by 4 percentage points in the median, but by 19 to 28 in copper, TiN and AuAl₂, and in an earlier test by 38 in VN."}, "notes": ["The spectrum is that of independent particles, without local fields or spin–orbit coupling. The free electrons' damping isn't calculated, but taken as 0.1 eV. The transitions between bands are smeared by 0.1 eV, and their lifetimes, which would smooth peaks and dips, are left out.", "A reflectance is a flat surface's at normal incidence, and the colour is that of its mirror reflection in daylight. They and ε are means over polarisations. The film is free-standing and has that mean ε, and the sunlight is AM1.5G. The sphere is far smaller than the wavelength, and a value for a range is a mean over photon energy.", "These are the figures of the magnetic order that is given, and can change much with that order. The plasma energy and colour can be far off if the moments are false.", "The lowest plasmon is taken as the first energy at which ε₁ rises through zero with an ε₂ under 2, or under 5 if that zero is sharp. The strongest peak of energy loss can lie far higher. Over 8 eV ε₁ often grazes zero, so the plasmon can be many eV wide, and another zero could have counted. Its energy hasn't been tested against measurement.", "The remaining notes are on the crystal's structure and ground state.", "r²SCAN puts the magnetic metals Cr, Fe and Co too low in energy beside many of their compounds, so one that has been made can seem unstable, most of all where that element is among its competing phases."], "caution": "The crystal's structure or ground state is in some doubt; see the notes after the results.", "structure": {"cell": {"a": 4.109, "b": 11.392, "c": 7.146}, "sites": [["Sr", "4c", 0, 0.044, 0.25], ["Co", "4c", 0, 0.7772, 0.25], ["Al", "8f", 0, 0.3114, 0.0651]], "relaxed_in": "r²SCAN", "starting_structure": "a calculated one from the Alexandria database"}, "values": {"unscreened_plasma_energy_of_free_electrons_eV": 3.05, "least_unscreened_plasma_energy_over_polarisations_eV": 1.23, "polarisation_of_plasmon_and_onset": "along a", "lowest_plasmon_eV": 12.83, "interband_onset_eV": null, "reflectance_percent": {"450 nm": 38, "550 nm": 44, "633 nm": 54, "650 nm": 56}, "permittivity_at_633_nm": {"ε1": -3.6, "ε2": 11}, "interband_ε2": {"0.5 eV": 86, "0.75 eV": 40, "1 eV": 27, "1.25 eV": 22, "1.5 eV": 15, "2 eV": 10, "3 eV": 9.9, "5 eV": 5.5}, "plasmonic_quality_−ε1/ε2_at_633_nm": 0.34, "colour_CIELAB": {"L*": 73, "a*": 7, "b*": 9, "C*": 11}, "sunlight_absorbed_by_an_opaque_piece_percent": 44, "daylight_through_a_10_nm_film_percent": 44, "width_of_hyperbolic_range_eV": 0.0, "absorption_of_a_small_sphere_in_water_um2_per_um3": {"400 to 700 nm": 24, "700 to 1350 nm": 6.7}, "mean_interband_ε2_from_800_to_2500_nm": 33}, "ground_state": {"method": "r²SCAN", "program": "dft", "energy_above_hull_meV_per_atom": 162, "magnetic_order": "antiferromagnetic"}, "notes_on_the_results": {"notes": ["The free electrons' plasma energy is 3.05 eV (4.0 along a, 1.2 along b and 3.2 along c). The plasmon is given for light polarised along a, where the crystal conducts best. That polarisation's ε₁ first rises through zero at 2.86 eV, but with an ε₂ of 7.7 that is too damped to count as a plasmon. The lowest zero that is sharp, or has little loss, is the plasmon at 12.83 eV.", "Up to 8 eV, the mean ε₂ of the transitions between bands has a local peak of 10 at 3.1 eV. For light polarised along a, the ε₂ of the transitions between bands is already over 1 at 0.3 eV, the lowest energy that is looked at, so no onset is given. A clear window, in which it stays under 1 just above the plasmon, is looked for only where the plasmon lies under 5 eV.", "At 633 nm, by axis, ε is −7.0 + 8.7i along a, 1.5 + 14i along b and −5.4 + 9.8i along c. Depending on the polarisation, it reflects 62% along a, 46% along b and 56% along c, a contrast of 16 points.", "The absorption of a small sphere of it in water has no strong, clear peak between 0.5 and 5 eV, but rises to 80 μm² per μm³ by 5 eV. The sphere's plasmon needs ε₁ near −3.5 and a small ε₂.", "From 3.08 eV to 5.55 eV, ε₁ is negative for one polarisation and positive for another, and that is the widest of several such stretches. But to count as hyperbolic it has to be larger in size than ε₂ in both, and no such range is 0.05 eV wide. Within that stretch it comes nearest at 4.16 eV, where ε is −1.4 + 6.9i along a, 2.3 + 6.3i along b and −3.1 + 7.5i along c.", "The remaining notes are on the crystal's structure and ground state.", "Only some starts reach its moments, and DFT often gives such a metal moments that the real one lacks, so this one's may not be real."]}, "run_times": {"this_property": ["r²SCAN single point with independent-particle optics (8 atoms, 540 k-points, 270-point k-mesh for the optics, 104 bands, k·p interpolation between the k-points, spin-polarised): 51 s on 16 vCPUs (AMD EPYC)."]}}